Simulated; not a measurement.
{"formula": "Sc6NiRh", "space_group": "I4/mmm", "property": "electric field gradients and quadrupole couplings", "method": {"name": "r²SCAN", "program": "our DFT code", "known_error": "In our tests on 74 crystals, none a known magnet or with a U, 83 quadrupole couplings lay typically 10% from the measured ones, but small ones can be far off, and in four salts with nearly degenerate d orbitals Fe's Mössbauer splittings were mostly 1.6 to 3 times too large."}, "notes": ["The gradients are for atoms at rest. Vzz is the tensor's principal value of largest size. A coupling is the size of eQVzz/h, for the isotope's tabulated quadrupole moment Q (Stone, IAEA, INDC(NDS)-0833, 2021). A site's number counts its element's sites in the structure's order.", "The gradient at Ni is less sure than the known error says. In our repeats of gradients over 0.3 × 10²¹ V/m² that passed our other checks, our DFT code's and VASP's sizes differed by over a quarter at 17 of 48 sites of Ni and 12 of 44 of Ir, against 4% of all others.", "The gradients are those of the magnetic state, whose order, uneven filling of the orbitals or slight distortion can give a site a gradient or an asymmetry that the structure's symmetry forbids. Where it makes a site's atoms differ, the largest is given. An NQR line leaves out the hyperfine field of that order, which would split it.", "The remaining notes are on the crystal's structure and ground state.", "r²SCAN can give a metal moments that are too large, or that the real one lacks, and can choose the wrong order."], "caution": "Some of these results are doubtful; see the notes after them.", "structure": {"cell": {"a": 4.616, "c": 15.544}, "sites": [["Sc", "4e", 0, 0, 0.2496], ["Sc", "8g", 0, 0.5, 0.098], ["Ni", "2a", 0, 0, 0], ["Rh", "2b", 0, 0, 0.5]], "relaxed_in": "r²SCAN", "starting_structure": "a calculated one from the Alexandria database"}, "values": {"sites": {"Sc1": {"Vzz_1e21_V_per_m2": 0.94, "asymmetry": 0.0, "Vzz_axis": "along c", "isotope": "45Sc", "quadrupole_coupling_size_MHz": 5.01, "highest_NQR_line_MHz": 1.07}, "Sc2": {"Vzz_1e21_V_per_m2": -0.84, "asymmetry": 0.86, "Vzz_axis": "at right angles to c", "isotope": "45Sc", "quadrupole_coupling_size_MHz": 4.47, "highest_NQR_line_MHz": 0.882}, "Ni": {"Vzz_1e21_V_per_m2": 1.06, "asymmetry": 0.0, "isotope": "61Ni", "quadrupole_coupling_size_MHz": 4.15, "highest_NQR_line_MHz": 2.07}, "Rh": {"Vzz_1e21_V_per_m2": -1.08, "asymmetry": 0.0}}}, "ground_state": {"method": "r²SCAN", "program": "our DFT code", "energy_above_hull_meV_per_atom": 72, "magnetic_order": "ferromagnetic"}, "notes_on_the_results": {"notes": ["At Ni and Rh, a coarser mesh of k-points may change the gradient by up to a quarter, or by 0.04 × 10²¹ V/m² where it is small.", "Where the asymmetry is near 1, Vzz's sign and axis say little."]}, "run_times": {"this_property": ["Our DFT code, r²SCAN single point with electric field gradients, 2 runs (8 atoms, spin-polarised): 34 s (1,125 k-points) and 76 s (2,700 k-points) on 16 vCPUs (AMD EPYC)."]}}